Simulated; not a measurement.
{"formula": "HfZrFe4", "space_group": "F-43m", "property": "magnetic ground state among collinear orders", "method": {"name": "r²SCAN", "program": "dft", "known_error": "On metals of V to Ni other than oxides and halides in our tests, it told rightly whether a magnet has a net moment or is an antiferromagnet in 82 of 96, made strong magnets' net moments 14% too large on average, and gave moments to 13 of 22 that have no magnetic order. Its competing phases and elements may have used one too. Put on one zero, their energies agreed within 0.13 meV per atom in nine of ten, but about one magnetic run in fifty ended in another state."}, "notes": ["The moments are spins alone, and a site's is that within a sphere whose radius is about 0.4 of its atom's shortest bond.", "The values with spin–orbit coupling rest on a further run, with no atom moved and the spins started along c. All the others leave it out.", "The polarisation is averaged over about 0.1 eV.", "Moments that are too large can reverse the polarisation's sign, as they do in iron.", "r²SCAN puts the magnetic metals Cr, Fe and Co too low in energy beside many of their compounds, so one that has been made can seem unstable, most of all where that element is among its competing phases.", "In our tests r²SCAN made most magnetic metals' net moments too large, a few by over half. A weak moment can be several times too large, and even a large one may not be real."], "caution": "Some of these results are doubtful; see the notes after them.", "structure": {"cell": {"a": 7.065}, "sites": [["Hf", "4a", 0, 0, 0], ["Zr", "4c", 0.25, 0.25, 0.25], ["Fe", "16e", 0.6252, 0.6252, 0.6252]], "relaxed_in": "r²SCAN", "starting_structure": "a calculated one from the Materials Project"}, "values": {"magnetic_order": "ferrimagnetic", "kind_of_order_is_decided_in_this_method": true, "net_moment_μB_per_formula_unit": 7.25, "magnetisation_T": 0.96, "site_moments_μB": {"Hf": -0.6, "Zr": -0.69, "Fe": 2.49}, "spin_polarisation_at_fermi_level_percent": 6, "with_spin_orbit": {"sizes_of_spin_moments_μB": {"Hf": 0.6, "Zr": 0.69, "Fe": 2.48}, "net_spin_moment_μB_per_formula_unit": 7.24}, "without_it_on_the_same_k_points": {"sizes_of_spin_moments_μB": {"Hf": 0.61, "Zr": 0.69, "Fe": 2.49}, "net_spin_moment_μB_per_formula_unit": 7.24}, "list_of_orders": [{"order": "parallel spins on Fe with Hf and Zr opposed", "energy_meV_per_magnetic_atom": 0}, {"order": "spins opposed in 1/4 of the Fe–Fe pairs at 2.50 Å and half at 4.33 Å", "energy_meV_per_magnetic_atom": 166}, {"order": "spins opposed in 1/3 of the Fe–Fe pairs at 2.50 Å and 2/3 at 4.33 Å", "energy_meV_per_magnetic_atom": 248}, {"order": "spins opposed in 2/3 of the Fe–Fe pairs at 2.50 Å and 2/3 at 4.33 Å", "energy_meV_per_magnetic_atom": 399}]}, "ground_state": {"method": "r²SCAN", "program": "dft", "energy_above_hull_meV_per_atom": 3}, "notes_on_the_results": {"notes": ["By their coarse meshes of k-points, the list's energies can be several meV off.", "This is the lowest state found from nine collinear starts. The list's distances and energies, per Fe, are from rougher runs with fewer k-points, on the structure relaxed from parallel spins. With the two compared states relaxed and with the full k-points, the best other state whose large spins aren't parallel lies 162 meV per Fe higher. The list leaves out further states, from +254 up."]}}